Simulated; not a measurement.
{"series": "SiCl3N(CH3)2* → N(CH3)2* + SiCl3*, on the clean faces of conductors", "what_changes": "the face", "about": "These values are gathered from the members' own records, and the series may have further members that aren't given here. A pair of members is compared in the methods that have both. The methods disagree on it if two put it in opposite orders, each by more than any stated margin, and it's otherwise too close to tell if one is within that margin. Signs are counted likewise. A percentage is null where the mean size is within the margin. Agreement between methods doesn't show that they're right.", "quantities": [{"quantity": "the reaction's energy, in eV", "methods_and_checks": ["Plane-wave PAW DFT. rev-vdW-DF2 made the structures and vibrations, from starts that learned potentials proposed, and r²SCAN+rVV10, optB88-vdW and RPBE are single points on those structures. optB88-vdW is close kin to rev-vdW-DF2, so their agreement shows little, and RPBE has no dispersion, so it binds large fragments too weakly. A star marks what is adsorbed. Each fragment is alone in its cell on a clean face, where a film that grows is crowded and rough. Energies are electronic, with no zero-point energy unless they say so. Against 9 binding energies of H, O and small molecules on Ru, Rh and Ir, derived from measurements, the mean absolute error was 0.33 eV (29% of the mean size) in rev-vdW-DF2, 0.49 (43%) in r²SCAN+rVV10, 0.33 (29%) in optB88-vdW and 0.29 (25%) in RPBE. In rev-vdW-DF2, all of them were too strong. RPBE's error is mostly that of NH₃ and two alkanes, which it binds too weakly or not at all. In rev-vdW-DF2, 7 differences between them of over 0.2 eV (0.61 on average) were 25% off, and 100% had the right sign. So rev-vdW-DF2 missed our pass mark (0.2 eV and 25%, with differences under 50% off and 85% right in sign). Trends between faces are barely tested. No measured case had a halogen, a precursor or a large ligand, or was on Mo or a compound."], "members": [{"member": "C49-TiSi₂(021)", "note": "SiCl3N(CH3)2* is taken as it lands from the gas, with no full bond from its Si to the slab. A form with one may be much lower, and may be the one in which it lands on another face.", "rev-vdW-DF2": -0.79, "optB88-vdW": -0.72, "RPBE": -0.37}, {"member": "C54-TiSi₂(111)", "note": "SiCl3N(CH3)2* is taken as it lands from the gas, with no full bond from its Si to the slab. A form with one may be much lower, and may be the one in which it lands on another face.", "rev-vdW-DF2": -0.54, "r²SCAN+rVV10": -0.44, "optB88-vdW": -0.42, "RPBE": -0.13}, {"member": "C54-TiSi₂(131)", "note": "SiCl3N(CH3)2* is taken as it lands from the gas, with no full bond from its Si to the slab. A form with one may be much lower, and may be the one in which it lands on another face.", "rev-vdW-DF2": -1.52, "r²SCAN+rVV10": -1.28, "optB88-vdW": -1.45, "RPBE": -1.44}, {"member": "CoSi(100)", "note": "SiCl3N(CH3)2* is taken as it lands from the gas, with no full bond from its Si to the slab. A form with one may be much lower, and may be the one in which it lands on another face. ", "rev-vdW-DF2": -0.99, "optB88-vdW": -0.91, "RPBE": -0.88}, {"member": "CoSi₂(110)", "note": "SiCl3N(CH3)2* is taken as it lands from the gas, with no full bond from its Si to the slab. A form with one may be much lower, and may be the one in which it lands on another face.", "rev-vdW-DF2": -1.0, "r²SCAN+rVV10": -1.12, "optB88-vdW": -0.86, "RPBE": -0.57}, {"member": "CoSi₂(111)", "note": "SiCl3N(CH3)2* is taken as it lands from the gas, with no full bond from its Si to the slab. A form with one may be much lower, and may be the one in which it lands on another face.", "rev-vdW-DF2": -0.81, "r²SCAN+rVV10": -1.0, "optB88-vdW": -0.64, "RPBE": -0.34}, {"member": "CsCl-type RuSi(110)", "note": "SiCl3N(CH3)2* is taken as it lands from the gas, with no full bond from its Si to the slab. A form with one may be much lower, and may be the one in which it lands on another face.", "rev-vdW-DF2": -0.57, "r²SCAN+rVV10": -0.45, "optB88-vdW": -0.52, "RPBE": -0.39}, {"member": "HfSi(210)", "note": "SiCl3N(CH3)2* is taken as it lands from the gas, with no full bond from its Si to the slab. A form with one may be much lower, and may be the one in which it lands on another face.", "rev-vdW-DF2": -1.27, "optB88-vdW": -1.27, "RPBE": -1.24}, {"member": "IrSi(011)", "note": "SiCl3N(CH3)2* is taken as it lands from the gas, with no full bond from its Si to the slab. A form with one may be much lower, and may be the one in which it lands on another face.", "r²SCAN+rVV10": -1.08, "optB88-vdW": -0.95, "RPBE": -1.11}, {"member": "MnP-type RhSi(011)", "note": "SiCl3N(CH3)2* is taken as it lands from the gas, with no full bond from its Si to the slab. A form with one may be much lower, and may be the one in which it lands on another face.", "rev-vdW-DF2": -0.72, "r²SCAN+rVV10": -0.67, "optB88-vdW": -0.69, "RPBE": -0.72}, {"member": "Mo₃Si(110)", "note": "SiCl3N(CH3)2* is taken as it lands from the gas, with no full bond from its Si to the slab. A form with one may be much lower, and may be the one in which it lands on another face. ", "r²SCAN+rVV10": -0.68, "optB88-vdW": -0.79, "RPBE": -0.71}, {"member": "Mo₅Si₃(110)", "note": "SiCl3N(CH3)2* is taken as it lands from the gas, with no full bond from its Si to the slab. A form with one may be much lower, and may be the one in which it lands on another face.", "rev-vdW-DF2": -1.32, "r²SCAN+rVV10": -1.23, "optB88-vdW": -1.22, "RPBE": -0.56}, {"member": "NbSi₂(10-12)", "note": "SiCl3N(CH3)2* is taken as it lands from the gas, with no full bond from its Si to the slab. A form with one may be much lower, and may be the one in which it lands on another face.", "rev-vdW-DF2": -0.95, "optB88-vdW": -0.81, "RPBE": -0.53}, {"member": "NiSi(010)", "note": "SiCl3N(CH3)2* is taken as it lands from the gas, with no full bond from its Si to the slab. A form with one may be much lower, and may be the one in which it lands on another face.", "r²SCAN+rVV10": -1.22, "RPBE": -0.63}, {"member": "NiSi(111)", "note": "SiCl3N(CH3)2* is taken as it lands from the gas, with no full bond from its Si to the slab. A form with one may be much lower, and may be the one in which it lands on another face.", "rev-vdW-DF2": -1.07, "r²SCAN+rVV10": -1.1, "optB88-vdW": -1.1, "RPBE": -1.31}, {"member": "NiSi₂(111)", "note": "SiCl3N(CH3)2* is taken as it lands from the gas, with no full bond from its Si to the slab. A form with one may be much lower, and may be the one in which it lands on another face.", "rev-vdW-DF2": -0.75, "r²SCAN+rVV10": -0.86, "optB88-vdW": -0.73, "RPBE": -0.57}, {"member": "PtSi(011)", "note": "SiCl3N(CH3)2* is taken as it lands from the gas, with no full bond from its Si to the slab. A form with one may be much lower, and may be the one in which it lands on another face.", "r²SCAN+rVV10": -1.13, "RPBE": -1.39}, {"member": "ScSi(010)", "note": "SiCl3N(CH3)2* is taken as it lands from the gas, with no full bond from its Si to the slab. A form with one may be much lower, and may be the one in which it lands on another face.", "rev-vdW-DF2": -1.91, "r²SCAN+rVV10": -1.8, "optB88-vdW": -1.97, "RPBE": -1.95}, {"member": "TaSi₂(10-12)", "note": "SiCl3N(CH3)2* is taken as it lands from the gas, with no full bond from its Si to the slab. A form with one may be much lower, and may be the one in which it lands on another face.", "r²SCAN+rVV10": -0.88, "optB88-vdW": -0.77, "RPBE": -0.55}, {"member": "TiSi(210)", "note": "SiCl3N(CH3)2* is taken as it lands from the gas, with no full bond from its Si to the slab. A form with one may be much lower, and may be the one in which it lands on another face.", "rev-vdW-DF2": -1.0, "r²SCAN+rVV10": -0.8, "RPBE": -0.51}, {"member": "Ti₅Si₃(0001)", "note": "SiCl3N(CH3)2* is taken as it lands from the gas, with no full bond from its Si to the slab. A form with one may be much lower, and may be the one in which it lands on another face. SiCl3N(CH3)2* has no spin in r²SCAN+rVV10, which would make the slab a stronger magnet. Its energy includes rev-vdW-DF2's change with spin less the clean slab's, of -0.02 eV. SiCl3N(CH3)2* had the program's warning on its electronic state: unconfirmed state. N(CH3)2* has no spin in r²SCAN+rVV10, which would make the slab a stronger magnet. Its energy includes rev-vdW-DF2's change with spin less the clean slab's, of -0.04 eV. N(CH3)2* had the program's warning on its electronic state: unconfirmed state. SiCl3* has no spin in r²SCAN+rVV10, which would make the slab a stronger magnet. Its energy includes rev-vdW-DF2's change with spin less the clean slab's, of -0.01 eV. SiCl3* had the program's warning on its electronic state: unconfirmed state.", "rev-vdW-DF2": -2.77, "r²SCAN+rVV10": -2.85, "optB88-vdW": -2.59, "RPBE": -2.28}, {"member": "ZrSi₂(021)", "note": "SiCl3N(CH3)2* is taken as it lands from the gas, with no full bond from its Si to the slab. A form with one may be much lower, and may be the one in which it lands on another face.", "rev-vdW-DF2": -1.3, "r²SCAN+rVV10": -1.37, "optB88-vdW": -1.19, "RPBE": -0.81}, {"member": "hexagonal MoSi₂(10-11)", "note": "SiCl3N(CH3)2* is taken as it lands from the gas, with no full bond from its Si to the slab. A form with one may be much lower, and may be the one in which it lands on another face.", "rev-vdW-DF2": -0.51, "r²SCAN+rVV10": -0.54, "optB88-vdW": -0.4, "RPBE": -0.18}, {"member": "tetragonal MoSi₂(110)", "rev-vdW-DF2": -0.12, "r²SCAN+rVV10": -0.04, "optB88-vdW": -0.07, "RPBE": -0.34}, {"member": "tetragonal MoSi₂(112)", "note": "SiCl3N(CH3)2* is taken as it lands from the gas, with no full bond from its Si to the slab. A form with one may be much lower, and may be the one in which it lands on another face.", "rev-vdW-DF2": -0.83, "RPBE": -1.28}, {"member": "tetragonal WSi₂(112)", "note": "SiCl3N(CH3)2* is taken as it lands from the gas, with no full bond from its Si to the slab. A form with one may be much lower, and may be the one in which it lands on another face.", "rev-vdW-DF2": -0.92, "optB88-vdW": -0.95, "RPBE": -1.37}, {"member": "δ-Ni₂Si(100)", "note": "SiCl3N(CH3)2* is taken as it lands from the gas, with no full bond from its Si to the slab. A form with one may be much lower, and may be the one in which it lands on another face.", "rev-vdW-DF2": -0.48, "r²SCAN+rVV10": -0.44, "optB88-vdW": -0.43, "RPBE": -0.45}]}, {"quantity": "the barrier, as the rise from the reactants to the highest of them, the top and the products, in eV"}]}